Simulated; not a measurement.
{"formula": "CsYPtTe3", "space_group": "P2_1/m", "property": "relaxed structure and formation energy", "method": {"name": "r²SCAN+rVV10", "program": "our DFT code"}, "notes": ["A learned potential took the relaxation's first steps, and DFT finished it. No distortion of lower symmetry was looked for, except any that an order of spins or orbitals brings, so the crystal may be unstable against one.", "The values with spin–orbit coupling rest on a further run, with no atom moved. All the others leave it out. In our tests on six compounds, our DFT code and VASP differed by 0.01 eV per atom on average in the coupling's effect on the formation energy.", "The hull is built from a list of measured and predicted phases of these elements, in the same method. Most of those were relaxed by a learned potential and then loosely by DFT, which in a few left the potential's cell as it was.", "In our tests the cohesive energies of 22 transition metals missed by 0.4 eV per atom on average, and a compound carries its elements' errors in proportion.", "A label such as Te1 counts that element's sites, in the structure's order.", "The formation energy is relative to bcc Cs, hcp Y (ferromagnetic in r²SCAN+rVV10, unlike the real metal; the moments lower that metal by about 40 meV per Y atom), fcc Pt and trigonal Te.", "Our list of phases has no other structure of this formula, so none was compared."], "caution": "Some of these results are doubtful; see the notes after them.", "values": {"formation_energy_eV_per_atom": -1.16, "energy_above_hull_meV_per_atom": 83, "cohesive_energy_eV_per_atom": 4.29, "band_gap_eV": 0.0, "states_at_fermi_level_per_eV_per_atom": 0.04, "unenhanced_sommerfeld_coefficient_mJ_per_K2_per_mol_of_atoms": 0.1, "density_g_per_cm3": 6.41, "volume_Å3_per_atom": 34.5, "magnetic_order": "none", "formation_energy_with_spin_orbit_eV_per_atom": -1.142, "band_gap_with_spin_orbit_eV": 0.0, "states_at_fermi_level_with_spin_orbit_per_eV_per_atom": 0.05, "dimensions_of_bonding": 3, "is_polar": false, "nearest_neighbours_Å": {"Pt–Te": 2.64, "Y–Te": 3.03, "Cs–Te": 3.82}, "neighbours": {"Cs": "7 Te (5 at 3.82 and 2 at 3.87 Å)", "Y": "6 Te at 3.03 to 3.29 Å and 2 Pt at 3.06 Å [YTe₆ octahedron, angles 75 to 99°]", "Pt": "5 Te at 2.64 to 2.81 Å and 2 Y at 3.06 Å [PtTe₅ trigonal bipyramid]", "Te1": "1 Pt at 2.73 Å, 3 Y (1 at 3.13 and 2 at 3.16 Å) and 2 Cs at 3.87 Å", "Te2": "3 Pt (1 at 2.64 and 2 at 2.70 Å), 1 Y at 3.29 Å and 2 Cs at 3.82 Å", "Te3": "1 Pt at 2.81 Å, 2 Y at 3.03 Å and 3 Cs at 3.82 Å"}, "shortest_distances_of_other_pairs_Å": {"Pt–Pt": 3.98}, "lowest_mixture_of_other_formulas": [{"formula": "CsYTe2", "space_group": "P6_3/mmc", "share_of_atoms": 0.627, "formation_energy_eV_per_atom": -1.673, "structure_is_by_analogy": true}, {"formula": "Pt3Te4", "space_group": "R-3m", "share_of_atoms": 0.275, "formation_energy_eV_per_atom": -0.408, "structure_is_from": "the Materials Project"}, {"formula": "CsPt2Te3", "space_group": "R-3m", "share_of_atoms": 0.059, "formation_energy_eV_per_atom": -0.682, "structure_is_by_analogy": true}, {"formula": "YPt3", "space_group": "Pm-3m", "share_of_atoms": 0.039, "formation_energy_eV_per_atom": -1.051, "structure_is_from": "the Materials Project"}], "energy_above_that_mixture_meV_per_atom": 83}, "structure": {"cell": {"a": 9.537, "b": 4.603, "c": 10.45, "beta": 115.49}, "sites": [["Cs", "2e", 0.0338, 0.25, 0.2913], ["Y", "2e", 0.4286, 0.25, 0.1331], ["Pt", "2e", 0.4971, 0.25, 0.6544], ["Te", "2e", 0.3232, 0.25, 0.805], ["Te", "2e", 0.6315, 0.25, 0.4801], ["Te", "2e", 0.7879, 0.25, 0.8905]], "relaxed_in": "r²SCAN+rVV10", "before_relaxation": {"source": "a calculated one from the Open Quantum Materials Database", "space_group": "P2_1/m", "cell": {"a": 9.619, "b": 4.636, "c": 10.562, "beta": 115.09}, "sites": [["Cs", "2e", 0.0301, 0.25, 0.2844], ["Y", "2e", 0.4309, 0.25, 0.133], ["Pt", "2e", 0.4958, 0.25, 0.6552], ["Te", "2e", 0.3232, 0.25, 0.8069], ["Te", "2e", 0.6297, 0.25, 0.4795], ["Te", "2e", 0.784, 0.25, 0.8894]]}}, "notes_on_the_results": {"notes": ["The states at the Fermi level are averaged over about 0.1 eV. Its bands overlap so little that this average may be what gives it most of them, so they and the Sommerfeld coefficient are only rough.", "Through its 6 Te, Y shares faces with 2 Pt, edges with 4 Y, and corners with 2 Pt. Through its 5 Te, Pt shares faces with 2 Y, edges with 2 Pt, and corners with 2 Y and 2 Pt (Pt–Te–Pt 117°). That count leaves out Cs.", "No lower state came from starting with parallel spins.", "Any gap is under 0.05 eV, as the valence and conduction bands touch or nearly do.", "With spin–orbit coupling it has no gap, as the valence and conduction bands overlap by at least 0.02 eV. Without it there is none, as they touch.", "Its bands, in r²SCAN+rVV10, touch or overlap only slightly, and that functional can close a real gap."], "on_the_method": {"known_error": "On compounds with a large volume per atom in our tests, it missed measured formation enthalpies by 0.06 eV per atom and volumes by 1.7% on average. Its competing phases and elements may have used any of our builds. Put on one zero, their energies agreed within 0.13 meV per atom in nine of ten, but about one magnetic run in fifty ended in another state."}}, "run_times": {"relaxation_and_ground_state": ["The learned potential PET-MAD, first guess at the structure, which DFT may not use (12 atoms): 14 s on 4 vCPUs (AMD EPYC).", "Our DFT code, r²SCAN+rVV10 single point (12 atoms, 24 k-points, spin-polarised): 28 s on 4 vCPUs (Intel Xeon).", "Our DFT code, r²SCAN+rVV10 single point, 4 runs (12 atoms): from 12 s (80 k-points, light settings) to 20 s (80 k-points, spin-polarised, light settings) on 16 vCPUs (Intel Xeon), summing to 64 s.", "Our DFT code, r²SCAN+rVV10 relaxation (12 atoms, 96 k-points, 8 steps): 19 s on 16 vCPUs (Intel Xeon).", "Our DFT code, r²SCAN+rVV10 single point with band energies, 2 runs (12 atoms, 120 k-points): 17 s (bands at 30 k-points) and 59 s (bands at 175 k-points) on 16 vCPUs (Intel Xeon).", "Our DFT code, r²SCAN+rVV10 single point with density of states (12 atoms, 48 k-points, 384-point k-mesh for the density of states): 14 s on 16 vCPUs (Intel Xeon).", "Our DFT code, r²SCAN+rVV10+SOC single point with density of states (12 atoms, 48 k-points, 384-point k-mesh for the density of states): 83 s on 16 vCPUs (Intel Xeon).", "Our DFT code, r²SCAN+rVV10+SOC single point with band energies (12 atoms, 48 k-points, bands at 14 k-points): 12 s on 16 vCPUs (AMD EPYC).", "Together these used 74 vCPU-minutes."]}}